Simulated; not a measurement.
{"formula": "ScIrPtZn", "space_group": "Pmmm", "property": "Bader charges", "method": {"name": "r²SCAN, with Bader's analysis of the density", "program": "our DFT code", "known_error": "In our tests on over 100 crystals, our DFT code's and VASP's mean charges of an element differed by 0.01 e in the median, and by about 0.3 e at most, in perchlorates, where our DFT code's match a calculation with all the electrons."}, "notes": ["A Bader charge is not an oxidation state: in a salt it's usually smaller, and in an alloy it also counts how the atoms share the space.", "Our own script averages the atoms' charges, and gives any maximum of the density on a bond between two like atoms of a non-metal or metalloid to those atoms.", "Electrons between the atoms, as in an electride, count as an atom's unless the density has a maximum there.", "The values leave out spin–orbit coupling."], "values": {"mean_charges_e": {"Sc": 1.65, "Ir": -1.01, "Pt": -1.06, "Zn": 0.42}, "mean_basin_volumes_Å3": {"Sc": 9.1, "Ir": 20.2, "Pt": 20.2, "Zn": 11.3}}, "structure": {"cell": {"a": 3.556, "b": 4.098, "c": 4.175}, "sites": [["Sc", "1a", 0, 0, 0], ["Ir", "1f", 0.5, 0.5, 0], ["Pt", "1d", 0.5, 0, 0.5], ["Zn", "1g", 0, 0.5, 0.5]], "relaxed_in": "r²SCAN", "starting_structure": "a calculated one from the Alexandria database"}, "ground_state": {"method": "r²SCAN", "program": "our DFT code", "energy_above_hull_meV_per_atom": 0, "magnetic_order": "none"}, "run_times": {"this_property": ["Our DFT code, r²SCAN single point with Bader charges (4 atoms, 3,432 k-points): 43 s on 4 vCPUs (AMD EPYC)."]}}